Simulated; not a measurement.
{"formula": "Sr2AuZn", "space_group": "Amm2", "property": "optical response and colour of a metal", "method": {"name": "r²SCAN", "program": "dft", "known_error": "In our tests on 21 metals, its reflectance near 633 nm missed the measured one by 4 percentage points in the median, but by 19 to 28 in copper, TiN and AuAl₂, and in an earlier test by 38 in VN."}, "notes": ["The spectrum is that of independent particles, without local fields or spin–orbit coupling. The free electrons' damping isn't calculated, but taken as 0.1 eV. The transitions between bands are smeared by 0.1 eV, and their lifetimes, which would smooth peaks and dips, are left out.", "A reflectance is a flat surface's at normal incidence, and the colour is that of its mirror reflection in daylight. They and ε are means over polarisations. The film is free-standing and has that mean ε, and the sunlight is AM1.5G. The sphere is far smaller than the wavelength, and a value for a range is a mean over photon energy. The dip is the lowest clear local minimum from 390 to 750 nm, and its place is only rough.", "r²SCAN puts the filled d bands of Au too high, so any transitions from them begin too low, in a true metal by some tenths of an eV.", "The lowest plasmon is taken as the first energy at which ε₁ rises through zero with an ε₂ under 2, or under 5 if that zero is sharp. The strongest peak of energy loss can lie far higher."], "values": {"unscreened_plasma_energy_of_free_electrons_eV": 3.87, "least_unscreened_plasma_energy_over_polarisations_eV": 2.95, "polarisation_of_plasmon_and_onset": "along a", "lowest_plasmon_eV": 4.25, "interband_onset_eV": null, "width_of_clear_window_above_plasmon_eV": 0.0, "reflectance_percent": {"450 nm": 49, "550 nm": 58, "633 nm": 70, "650 nm": 71}, "permittivity_at_633_nm": {"ε1": -9.2, "ε2": 6.9}, "dip_in_reflectance": {"wavelength_nm": 410, "reflectance_percent": 39}, "interband_ε2": {"0.5 eV": 66, "0.75 eV": 52, "1 eV": 28, "1.25 eV": 21, "1.5 eV": 14, "2 eV": 6.2, "3 eV": 3.9, "5 eV": 3.9}, "plasmonic_quality_−ε1/ε2_at_633_nm": 1.3, "colour_CIELAB": {"L*": 82, "a*": 6, "b*": 10, "C*": 12}, "sunlight_absorbed_by_an_opaque_piece_percent": 33, "daylight_through_a_10_nm_film_percent": 53, "width_of_hyperbolic_range_eV": 0.0, "absorption_of_a_small_sphere_in_water_um2_per_um3": {"400 to 700 nm": 43, "700 to 1350 nm": 5.4}, "mean_interband_ε2_from_800_to_2500_nm": 35}, "structure": {"cell": {"a": 4.557, "b": 4.557, "c": 11.674}, "sites": [["Sr", "2a", 0, 0, 0], ["Sr", "2b", 0.5, 0, 0.2847], ["Au", "2a", 0, 0, 0.7041], ["Zn", "2b", 0.5, 0, 0.5833]], "relaxed_in": "r²SCAN", "starting_structure": "a calculated one from the Alexandria database"}, "ground_state": {"method": "r²SCAN", "program": "dft", "energy_above_hull_meV_per_atom": 4, "magnetic_order": "none"}, "notes_on_the_results": {"notes": ["The free electrons' plasma energy is 3.87 eV (4.6 along a, 3.8 along b and 3.0 along c). The plasmon is given for light polarised along a, where the crystal conducts best. With the transitions between bands, the lowest plasmon lies at 4.25 eV, where that polarisation's ε₁ rises through zero and ε₂, with the free electrons' part, is 1.9. By axis, the lowest plasmons are: 4.25 eV along a, 3.80 eV along b and 2.97 eV (a zero at 0.50 eV is too damped) along c.", "Up to 8 eV, the mean ε₂ of the transitions between bands has local peaks of 5.6 at 3.2 eV and 4.2 at 5.6 eV. For light polarised along a, the ε₂ of the transitions between bands is already over 1 at 0.3 eV, the lowest energy that is looked at, so no onset is given. It is over 1 at the plasmon, so no clear window, in which it would stay under 1, opens there.", "At 633 nm, depending on the polarisation, it reflects 75% along a, 65% along b and 70% along c, a contrast of 10 points.", "Between 0.5 and 5 eV, a small sphere of it in water absorbs with its most prominent peak at 3.68 eV, where its cross-section for each volume is 111 μm² per μm³ and ε is −2.5 + 1.9i for the polarisation that absorbs most. The sphere's plasmon needs ε₁ near −3.5 and a small ε₂.", "From 5.16 eV to 5.71 eV, ε₁ is negative for one polarisation and positive for another, and that is the widest of several such stretches. But to count as hyperbolic it has to be larger in size than ε₂ in both, and no such range is 0.05 eV wide. Within that stretch it comes nearest at 5.61 eV, where ε is −0.66 + 3.7i along a, 0.86 + 5.0i along b and −0.17 + 3.7i along c."]}, "run_times": {"this_property": ["r²SCAN single point with independent-particle optics (4 atoms, 504 k-points, 44 empty bands): 26 min on 4 vCPUs (AMD EPYC)."]}}